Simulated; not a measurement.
{"material": "amorphous Si₀.₉Tm₀.₁O₁.₉₅ on 4H-SiC", "family": "amorphous insulators on GaN and silicon carbide", "design": {"channel": "4H-SiC", "host": "Si", "guest": "Tm", "share": 0.1, "nitrogen": 0}, "what": "one cell of amorphous Si₀.₉Tm₀.₁O₁.₉₅", "formula": "Tm4O76Si35", "method": "Quenched from the melt with the learned potential PET-MAD, which also gave the vibrations, and relaxed with its cell in r²SCAN (our DFT code). The gap with vibrations is from one snapshot, so its difference from the gap at rest is noisy. A gap is at Γ. It passes over one filled level for every 20 anions, and up to as many empty ones that are spread over fewer than ten atoms. The optical permittivity is from r²SCAN in VASP.", "check_against_measurements": {"summary": "Barriers for holes were compared with 18 photoemission values from three groups, mostly of simple oxides on GaN. A change of insulator within one group's values was 0.63 eV off, against 1.03 eV for predicting no change, but among the metal oxides alone it was hardly better than predicting no change. Barriers for electrons failed the same check (1.6 eV off, no better than no change), and oxynitrides, the interface's own dipole and the other properties are unchecked.", "properties": {"barrier for holes": {"bar": "missed, with an error in a change of 0.63 eV, where 0.5 was allowed and predicting no change gives 1.03", "least_change_taken_as_resolved": "0.65 eV"}}, "failed": {"barrier for electrons": "an error in a change of 1.63 eV, against a bar of 0.50 and 1.60 for predicting no change"}}, "known_limit": "Against 12 measured cases on GaN and SiC, ten of this method's conduction edges were within about 0.8 eV, as often high as low. MgO's was about 3 eV too low, and that of an oxide of Al and Ti 1.5 eV too high. So a change in the barrier for electrons between insulators was no better than predicting none. Where our DFT code holds a lanthanide's 4f shell in the core, it uses pslibrary's PAW files with an added f projector. That projector was set by agreement with VASP, so a repeat in VASP isn't wholly independent.", "caveats": ["The learned potential treated Tm as Lu. DFT has Tm with its 4f shell in the core, so the edges leave out any 4f levels.", "By our own rule, a cell is partly crystallised if its cations' strongest Bragg peak is over half a perfect crystal's. Glassy ones have 0.15 to 0.4 of it, and some lie between.", "The hybrid's gaps of these glasses can miss those of real films by about 2 eV either way. Silica's is 9.9 eV against a measured 8.9 (Afanas'ev and Stesmans, 2000), and MgO's barriers on GaN are 2.3 eV for holes and 0.1 for electrons, against a measured 1.2 and 2.8 (Supardan and colleagues, 2019)."], "quench_ps": 13.8, "partly_crystallised": false, "density_g_cm3": 2.692, "optical_permittivity_zz": 2.167, "gap_ev": {"r2scan": 5.59, "hse06": 6.647, "dielectric_dependent_pbe0": 9.517, "dielectric_dependent_pbe0_with_vibrations": 9.262}, "cations": {"Si": {"anions_around": 4.0, "median_bond_angstrom": 1.62}, "Tm": {"anions_around": 5.5, "median_bond_angstrom": 2.25}}, "largest_force_left_ev_angstrom": 0.026, "structure_from_learned_potential": {"lattice_angstrom": [[11.956, 0.0, 0.0], [0.0, 11.956, 0.0], [0.0, 0.0, 11.956]], "sites_fractional": [["Si", 0.5434, 0.4766, 0.6403], ["O", 0.1206, 0.0052, 0.2793], ["O", 0.0695, 0.3972, 0.3726], ["O", 0.471, 0.328, 0.8935], ["O", 0.1836, 0.6198, 0.7486], ["O", 0.7349, 0.1217, 0.5278], ["Si", 0.0575, 0.5153, 0.3084], ["Si", 0.7673, 0.3154, 0.281], ["O", 0.9835, 0.2945, 0.5473], ["Tm", 0.3116, 0.7261, 0.4161], ["O", 0.978, 0.6063, 0.8241], ["O", 0.2538, 0.1218, 0.4188], ["Si", 0.3493, 0.236, 0.126], ["Tm", 0.7864, 0.9226, 0.4919], ["O", 0.8784, 0.0002, 0.3497], ["O", 0.4452, 0.487, 0.7329], ["O", 0.8481, 0.7247, 0.9597], ["Tm", 0.004, 0.874, 0.299], ["O", 0.6694, 0.7713, 0.4901], ["O", 0.3241, 0.5638, 0.4828], ["Si", 0.4441, 0.6653, 0.9398], ["Si", 0.8664, 0.4895, 0.1367], ["O", 0.847, 0.3603, 0.3814], ["O", 0.3928, 0.6948, 0.8177], ["Si", 0.8698, 0.6024, 0.9056], ["Si", 0.2391, 0.7752, 0.0104], ["O", 0.9826, 0.1977, 0.3425], ["O", 0.1385, 0.7618, 0.3241], ["O", 0.024, 0.1248, 0.9487], ["O", 0.8067, 0.3679, 0.1635], ["O", 0.0131, 0.2451, 0.76], ["O", 0.0791, 0.3525, 0.9488], ["O", 0.3401, 0.9696, 0.2695], ["O", 0.5534, 0.09, 0.6367], ["Si", 0.4254, 0.106, 0.6813], ["Si", 0.2652, 0.7225, 0.7786], ["O", 0.4405, 0.4528, 0.3332], ["O", 0.2998, 0.338, 0.4546], ["O", 0.9217, 0.7985, 0.4577], ["Si", 0.3435, 0.21, 0.4707], ["Si", 0.5243, 0.3886, 0.2529], ["O", 0.6, 0.5902, 0.5893], ["Si", 0.24, 0.0624, 0.2962], ["O", 0.3615, 0.1973, 0.6056], ["O", 0.3485, 0.9963, 0.6747], ["O", 0.4819, 0.857, 0.5786], ["Si", 0.4754, 0.1955, 0.919], ["Si", 0.6584, 0.5904, 0.2361], ["O", 0.614, 0.9536, 0.4157], ["O", 0.857, 0.3904, 0.7006], ["Si", 0.3656, 0.8736, 0.1803], ["Si", 0.8456, 0.8308, 0.0485], ["Si", 0.0579, 0.5832, 0.7165], ["Si", 0.7229, 0.1974, 0.8851], ["O", 0.7426, 0.3318, 0.8801], ["Si", 0.4201, 0.4467, 0.8592], ["O", 0.815, 0.6151, 0.5246], ["O", 0.5887, 0.4859, 0.1839], ["Si", 0.7528, 0.4222, 0.7798], ["Si", 0.9381, 0.6686, 0.4963], ["Si", 0.0733, 0.2299, 0.8801], ["O", 0.4585, 0.2967, 0.1811], ["Si", 0.6904, 0.0782, 0.6511], ["O", 0.2112, 0.2258, 0.8755], ["O", 0.4297, 0.1325, 0.8117], ["O", 0.9125, 0.8142, 0.1629], ["O", 0.2043, 0.7908, 0.8818], ["O", 0.2861, 0.8838, 0.4818], ["O", 0.4768, 0.7687, 0.3791], ["O", 0.994, 0.5991, 0.3935], ["O", 0.0634, 0.451, 0.6852], ["O", 0.2804, 0.7919, 0.6667], ["O", 0.7114, 0.8579, 0.07], ["O", 0.8849, 0.5127, 0.0066], ["O", 0.7742, 0.1771, 0.2788], ["O", 0.1418, 0.7256, 0.0939], ["Si", 0.9729, 0.3121, 0.4146], ["O", 0.547, 0.743, 0.9781], ["O", 0.3366, 0.6806, 0.0206], ["Tm", 0.6178, 0.1309, 0.3976], ["O", 0.6576, 0.5833, 0.3717], ["O", 0.7679, 0.5481, 0.8307], ["O", 0.4616, 0.1887, 0.4102], ["O", 0.0136, 0.6538, 0.6084], ["O", 0.6089, 0.704, 0.1893], ["O", 0.2717, 0.3328, 0.0698], ["O", 0.4804, 0.5361, 0.9414], ["O", 0.4959, 0.8777, 0.1448], ["O", 0.7861, 0.5819, 0.1933], ["O", 0.6438, 0.4102, 0.7012], ["O", 0.8982, 0.9421, 0.9865], ["O", 0.7308, 0.1511, 0.7582], ["O", 0.6337, 0.3222, 0.3124], ["Si", 0.8993, 0.1121, 0.2786], ["Si", 0.2174, 0.3453, 0.9469], ["O", 0.1757, 0.5666, 0.2588], ["O", 0.4877, 0.4126, 0.5368], ["O", 0.2723, 0.1641, 0.2079], ["O", 0.4027, 0.1602, 0.027], ["Si", 0.1877, 0.6967, 0.2181], ["O", 0.9856, 0.4942, 0.1967], ["Si", 0.9162, 0.073, 0.0138], ["Si", 0.6849, 0.6347, 0.4943], ["Si", 0.5933, 0.7977, 0.0941], ["Si", 0.9803, 0.3448, 0.6732], ["O", 0.8119, 0.1451, 0.9704], ["O", 0.739, 0.9534, 0.6552], ["O", 0.2883, 0.888, 0.0677], ["O", 0.6045, 0.1652, 0.9409], ["Si", 0.5497, 0.8408, 0.4616], ["O", 0.3195, 0.7461, 0.2275], ["O", 0.2852, 0.4416, 0.8802], ["Si", 0.3486, 0.8875, 0.5981], ["Si", 0.3811, 0.4471, 0.4562], ["O", 0.9301, 0.0897, 0.1491]]}, "structure_after_r2scan": {"lattice_angstrom": [[12.224, -0.627, 0.069], [-0.627, 12.256, -0.121], [0.069, -0.121, 11.87]], "sites_fractional": [["Si", 0.551, 0.4689, 0.6396], ["O", 0.1268, 0.0084, 0.253], ["O", 0.0583, 0.4173, 0.3813], ["O", 0.453, 0.3139, 0.8641], ["O", 0.1841, 0.6422, 0.7208], ["O", 0.7518, 0.1237, 0.5265], ["Si", 0.0483, 0.5357, 0.3295], ["Si", 0.767, 0.3193, 0.2767], ["O", 0.9712, 0.3031, 0.5477], ["Tm", 0.337, 0.6684, 0.4144], ["O", 0.9862, 0.624, 0.8275], ["O", 0.2569, 0.1016, 0.4124], ["Si", 0.3552, 0.2345, 0.11], ["Tm", 0.7907, 0.9327, 0.4963], ["O", 0.8706, 0.0131, 0.3439], ["O", 0.4487, 0.4795, 0.7244], ["O", 0.8454, 0.7339, 0.9517], ["Tm", 0.9916, 0.8943, 0.2874], ["O", 0.6762, 0.773, 0.4962], ["O", 0.3543, 0.5255, 0.4961], ["Si", 0.4318, 0.6404, 0.9527], ["Si", 0.8748, 0.5082, 0.1439], ["O", 0.8415, 0.3625, 0.3841], ["O", 0.3807, 0.6657, 0.8318], ["Si", 0.8775, 0.615, 0.9084], ["Si", 0.2451, 0.7437, 0.0288], ["O", 0.9727, 0.2143, 0.3364], ["O", 0.1043, 0.7872, 0.3241], ["O", 0.9913, 0.1416, 0.9341], ["O", 0.8152, 0.3823, 0.1657], ["O", 0.0022, 0.2768, 0.7602], ["O", 0.085, 0.3549, 0.9591], ["O", 0.3454, 0.9769, 0.2577], ["O", 0.5641, 0.1013, 0.6136], ["Si", 0.4337, 0.097, 0.6558], ["Si", 0.2718, 0.7204, 0.793], ["O", 0.4567, 0.4355, 0.3289], ["O", 0.3156, 0.3121, 0.4441], ["O", 0.9165, 0.8142, 0.46], ["Si", 0.3521, 0.1905, 0.4626], ["Si", 0.5368, 0.3833, 0.241], ["O", 0.6028, 0.5861, 0.5908], ["Si", 0.2476, 0.06, 0.281], ["O", 0.3724, 0.1912, 0.5989], ["O", 0.3663, 0.9896, 0.6039], ["O", 0.4951, 0.8394, 0.5876], ["Si", 0.4631, 0.1878, 0.8963], ["Si", 0.6694, 0.594, 0.238], ["O", 0.6201, 0.9469, 0.4232], ["O", 0.8463, 0.3944, 0.6964], ["Si", 0.3727, 0.8707, 0.1874], ["Si", 0.834, 0.8397, 0.0378], ["Si", 0.0533, 0.6084, 0.7099], ["Si", 0.7126, 0.204, 0.886], ["O", 0.7434, 0.336, 0.8844], ["Si", 0.4165, 0.4349, 0.8478], ["O", 0.8118, 0.6312, 0.5375], ["O", 0.6024, 0.4868, 0.1793], ["Si", 0.7526, 0.425, 0.7841], ["Si", 0.933, 0.6916, 0.5043], ["Si", 0.0574, 0.2446, 0.8756], ["O", 0.4699, 0.2982, 0.1564], ["Si", 0.6951, 0.0855, 0.6474], ["O", 0.1889, 0.227, 0.866], ["O", 0.4299, 0.1068, 0.791], ["O", 0.9013, 0.8312, 0.1503], ["O", 0.2027, 0.7535, 0.9038], ["O", 0.2904, 0.7893, 0.518], ["O", 0.4906, 0.7506, 0.3845], ["O", 0.9799, 0.6093, 0.411], ["O", 0.0448, 0.4799, 0.6704], ["O", 0.3211, 0.8294, 0.7325], ["O", 0.703, 0.853, 0.0634], ["O", 0.8966, 0.5362, 0.014], ["O", 0.7676, 0.1831, 0.2754], ["O", 0.1437, 0.7116, 0.1146], ["Si", 0.9623, 0.3227, 0.4153], ["O", 0.5319, 0.7267, 0.9937], ["O", 0.3289, 0.6486, 0.04], ["Tm", 0.619, 0.1219, 0.4098], ["O", 0.6643, 0.5876, 0.3745], ["O", 0.7781, 0.5478, 0.8367], ["O", 0.4663, 0.1707, 0.4008], ["O", 0.007, 0.6864, 0.616], ["O", 0.6195, 0.7003, 0.1951], ["O", 0.2804, 0.3246, 0.0603], ["O", 0.4735, 0.5197, 0.9426], ["O", 0.5028, 0.8637, 0.1651], ["O", 0.7963, 0.593, 0.2001], ["O", 0.642, 0.4146, 0.711], ["O", 0.8756, 0.9553, 0.9756], ["O", 0.7274, 0.1602, 0.7578], ["O", 0.6362, 0.3218, 0.3009], ["Si", 0.8859, 0.1245, 0.2737], ["Si", 0.2168, 0.3397, 0.9446], ["O", 0.1737, 0.5973, 0.3064], ["O", 0.5086, 0.3921, 0.5338], ["O", 0.2869, 0.1663, 0.2041], ["O", 0.3879, 0.1561, 0.0057], ["Si", 0.1751, 0.7193, 0.2462], ["O", 0.9908, 0.521, 0.2081], ["Si", 0.8904, 0.084, 0.0073], ["Si", 0.6881, 0.6404, 0.499], ["Si", 0.5895, 0.7874, 0.1035], ["Si", 0.9684, 0.3644, 0.6698], ["O", 0.7853, 0.1468, 0.9757], ["O", 0.7281, 0.9637, 0.6567], ["O", 0.3103, 0.8606, 0.0671], ["O", 0.5883, 0.1758, 0.9289], ["Si", 0.5603, 0.8296, 0.4687], ["O", 0.309, 0.7608, 0.2529], ["O", 0.2848, 0.4322, 0.8697], ["Si", 0.3652, 0.8586, 0.6072], ["Si", 0.4045, 0.4181, 0.4553], ["O", 0.9143, 0.1023, 0.1426]]}, "run_times": ["r²SCAN and HSE06 on the channel's crystal in our DFT code (8 atoms): 8 s on 16 vCPUs (Intel Xeon).", "melt, quench and vibrations of the glass with PET-MAD, 6 runs (115 atoms): 1,721 to 2,718 s each on 4 vCPUs (AMD EPYC).", "r²SCAN relaxation of the glass in our DFT code, 6 runs (115 atoms): 211 to 540 s each on 16 vCPUs (Intel Xeon).", "levels of the glass in our DFT code, once with HSE06 and twice with dielectric-dependent PBE0, 6 runs (115 atoms): 293 to 575 s each on 16 vCPUs (Intel Xeon).", "melt and quench of the insulator on the channel with PET-MAD, 10 runs (286 atoms): 1,356 to 2,663 s each on 16 vCPUs (AMD EPYC).", "r²SCAN relaxation of the stack in our DFT code, 10 runs (382 atoms): 235 to 576 s each on 16 vCPUs (Intel Xeon)."]}